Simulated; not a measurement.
{"formula": "CuCrHfS4", "space_group": "Imma", "property": "altermagnetism and spin splitting", "method": {"name": "r²SCAN", "program": "dft", "known_error": "Its classing of a given order agreed with a second analysis for all 137 antiferromagnets in our tests, so it is as sure as the calculated order and structure."}, "notes": ["The values leave out spin–orbit coupling.", "The remaining notes are on the crystal's structure and ground state.", "r²SCAN can choose the wrong magnetic order, or give one to a crystal that really has none."], "caution": "The crystal's structure or ground state is in some doubt; see the notes after the results.", "values": {"is_altermagnet": false, "largest_spin_moment_within_a_sphere_μB": 2.76, "best_other_order_less_best_altermagnet_meV_per_magnetic_atom": -28}, "structure": {"cell": {"a": 7.184, "b": 7.208, "c": 10.077}, "sites": [["Cu", "4e", 0, 0.25, 0.6302], ["Cr", "4c", 0.25, 0.25, 0.25], ["Hf", "4a", 0, 0, 0], ["S", "8h", 0, 0.0201, 0.2507], ["S", "8i", 0.2473, 0.25, 0.0075]], "relaxed_in": "r²SCAN", "starting_structure": "a calculated one from the Materials Project"}, "ground_state": {"method": "r²SCAN", "program": "dft", "energy_above_hull_meV_per_atom": 0, "magnetic_order": "antiferromagnetic"}, "notes_on_the_results": {"notes": ["In the calculated order, spins are parallel out to 3.59 Å, and opposed in all of the Cr–Cr pairs at 6.19 Å and in all at 7.16 Å. The real crystal's pattern can be another.", "It isn't an altermagnet, since a translation takes one spin's atoms to the other's, which makes the two spins' bands the same at every k-point. Of the orders that were searched, the best altermagnet lies 28 meV per Cr higher. That compares the best order of each sort on the structure and k-points of the search's rougher runs, and so leaves out what each gains by relaxing.", "The remaining notes are on the crystal's structure and ground state.", "The crystal's relaxation began in space group Ima2 with 14 atoms in the primitive cell, and ended within 0.03 Å of the higher symmetry of space group Imma.", "Without a U, the gap in r²SCAN of a compound with moments on an open d shell can be several times too narrow."]}}